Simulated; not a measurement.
{"formula": "In7Sn2Bi3", "space_group": "P2/m", "property": "orbital make-up of the electronic states", "method": {"name": "r²SCAN+rVV10, with Löwdin's projections of the states", "program": "our DFT code", "known_error": "In our tests on 61 crystals, our DFT code and VASP agreed within 0.05 eV on a centre and 1 point on a share nine times in ten, but another choice of orbitals often changes a share by 10 to 60% of itself, and typically moves a centre by 0.1 eV, or by 0.3 for an early metal's d and 0.7 for a metal's p."}, "notes": ["Our DFT code projects the states on free atoms' orbitals, made orthogonal by Löwdin's method, and our own script averages over energy, so counts and shares are approximate.", "A shell's centre is the mean energy of the middle 80% of its filled states, over all its element's atoms, and its marks are the means around their 10% and 90% points. Its count includes its share of the bonds, so a formally empty shell has one too.", "Energies are from the Fermi level, and states are counted down to −17 eV. A shell may have gaps between its marks, so its centre is a mean and needn't be a level. Weight in a distant band can pull a mark far out, and the centre too.", "Densities of states are of both spins, and are converged to about 5%, except beside narrow peaks and in dips. Those at the Fermi level are averaged over about 0.1 eV, so beside a steep edge they take in its tail.", "The rest of the states lies in shells that aren't named, such as most elements' outer s, or in no orbital, as between the atoms.", "These states are calculated without spin–orbit coupling, which would split Bi 6p, In 5p and Sn 5p."], "caution": "The crystal's structure or ground state is in some doubt; see the notes after the results.", "structure": {"cell": {"a": 6.405, "b": 3.225, "c": 16.255, "beta": 93.05}, "sites": [["In", "1a", 0, 0, 0], ["In", "2m", 0.2331, 0, 0.8333], ["In", "2n", 0.2311, 0.5, 0.1626], ["In", "2n", 0.2589, 0.5, 0.5103], ["Sn", "2n", -0.011, 0.5, 0.6658], ["Bi", "1e", 0.5, 0.5, 0], ["Bi", "2m", 0.4834, 0, 0.322]], "relaxed_in": "r²SCAN+rVV10", "starting_structure": "a calculated one from the Alexandria database"}, "values": {"filled_shells": {"In 5s": {"electrons_per_atom": 1.4, "centre_eV": -4.59, "lower_mark_eV": -8.0, "upper_mark_eV": -1.1}, "In 5p": {"electrons_per_atom": 1.7, "centre_eV": -3.74, "lower_mark_eV": null, "upper_mark_eV": -0.6}, "Sn 5s": {"electrons_per_atom": 1.6, "centre_eV": -6.68, "lower_mark_eV": -9.2, "upper_mark_eV": -2.2}, "Sn 5p": {"electrons_per_atom": 2.3, "centre_eV": -3.02, "lower_mark_eV": -7.7, "upper_mark_eV": -0.5}, "Bi 6s": {"electrons_per_atom": 1.8, "centre_eV": -10.77, "lower_mark_eV": -12.5, "upper_mark_eV": -4.5}, "Bi 6p": {"electrons_per_atom": 3.0, "centre_eV": -2.92, "lower_mark_eV": -7.1, "upper_mark_eV": -0.6}}, "states_at_the_fermi_level_per_eV_per_atom": 0.44, "mean_states_per_eV_per_atom_in_ranges_from_the_fermi_level": {"−1.5 to 0 eV": 0.47, "−0.3 to 0 eV": 0.45, "0 to 0.3 eV": 0.48, "0 to 1.5 eV": 0.53}, "shares_at_the_fermi_level_percent": {"In 5p": 35, "Bi 6p": 25, "Sn 5p": 18, "In 5s": 15, "Sn 5s": 2, "Bi 6s": 2, "the rest": 3}, "states_at_the_fermi_level_per_eV_per_atom_of_its_element": {"In 5s": 0.12, "In 5p": 0.27, "Sn 5s": 0.06, "Sn 5p": 0.48, "Bi 6s": 0.037, "Bi 6p": 0.44}}, "ground_state": {"method": "r²SCAN+rVV10", "program": "our DFT code", "energy_above_hull_meV_per_atom": 101, "magnetic_order": "none"}, "notes_on_the_results": {"notes": ["Part of In 5p lies far down, among the s bands, which pull its lower mark down to −9.5 eV, so that isn't given as a value.", "Within 1.5 eV of the Fermi level the density of states, per eV and atom and averaged over about 0.1 eV, is highest (0.61) at the upper end of that range. Within 1.5 eV of the Fermi level it is lowest (0.44) at −0.05 eV.", "The remaining notes are on the crystal's structure and ground state.", "The crystal's relaxation moved far from the starting structure."]}, "run_times": {"this_property": ["Our DFT code, r²SCAN+rVV10 single point with density of states (12 atoms, 198 k-points, 880-point k-mesh for the density of states): 61 s on 16 vCPUs (AMD EPYC)."]}}